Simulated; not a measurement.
{"material": "amorphous SiO₂/largely crystalline HfO₂ with an oxide layer of 50% Ca and 50% Y", "family": "dipole layers between amorphous silica and largely crystalline hafnia", "design": {"dopant": "Ca", "codopant": "Y", "share": 50}, "added_cations_1e14_per_cm2": {"Ca": 3.63, "Y": 3.63}, "method": "Learned potentials made this structure. NEP89 quenched the two films, and PET-MAD relaxed them, and then, with every mass set to 25 u, melted the middle of the stack at 5000 K, held it at 3200 K for 4.5 ps, cooled it to 1400 K in 9 ps and then to 100 K, and relaxed it. r²SCAN at 500 eV (PAW, Γ point, dipole correction) then relaxed it for up to 12 steps, towards 0.12 eV/Å. Atoms tagged 0 stayed where the potentials put them, and those tagged 2 moved as one body. The undoped stacks' and crystalline oxides' values were calculated beforehand in the DFT code, with the same PAW files. A threshold shift is the vacuum step of a blank, which is the same stack with a layer of HfO₂, less this stack's.", "check_against_measurements": "This method missed its check: for six elements, differences between mean shifts were 0.32 V off, where 0.25 was allowed and predicting no change gives 0.44. That supports a large change's direction, and not its size. The other quantities are unchecked. No measured shift was compared for Ca. Measured with Y alone, in other stacks: −0.14 V for 0.1 nm of its oxide, and −0.22 V for 0.7 nm (Zheng et al., IEEE Transactions on Electron Devices, 2022).", "limits": "There is no silicon channel, gate metal or fixed charge, and the layer was put at the interface by hand. The potentials have no explicit long-range electrostatics. PET-MAD's energies favour large dipoles more than r²SCAN's do, so it probably exaggerates differences between layers. The slab's free faces can set its gap. The melt's height is fixed by an assumed volume for each oxide, which the added thickness mostly repeats.", "note": "This is one small glass. Its step scatters from glass to glass by 0.6 to 1.2 V, depending on the layer, so only the mean of many is a prediction. A state's shares are as the DFT code divides it among the atoms, and another division would give other shares.", "zero_of_the_shifts": "The blank only adds HfO₂ to HfO₂, which should shift nothing, yet its vacuum step lies 0.26 ± 0.05 V from that of the stack with no layer, for an unknown cause. So the zero of these shifts is unsure by about that much, and those from the blank were mostly more negative than the measured ones.", "threshold_shift_of_all_cells_V": {"mean": -0.735, "standard_error": 0.08, "cells": 128, "mean_from_the_stack_with_no_layer": -0.47}, "r2SCAN": {"vacuum_step_hafnia_less_silica_eV": -1.111, "slab_gap_eV": 3.598, "highest_filled_state_shares": {"Si": 0.04, "O": 0.94, "Hf": 0.01, "Y": 0.0, "Ca": 0.02}, "lowest_empty_state_shares": {"Si": 0.0, "O": 0.43, "Hf": 0.54, "Y": 0.02, "Ca": 0.0}, "threshold_shift_V": -0.293, "largest_force_left_eV_per_angstrom": 0.056, "dopants": {"Ca": {"effective_coordination_number": 4.51, "oxygen_bond_angstrom": 2.318, "share_of_its_oxygens_on_Si": 0.56, "share_of_its_oxygens_on_Hf": 0.38}, "Y": {"effective_coordination_number": 5.07, "oxygen_bond_angstrom": 2.262, "share_of_its_oxygens_on_Si": 0.29, "share_of_its_oxygens_on_Hf": 0.67}}, "Si_O_Si_bridges": 44, "oxygens_on_one_Si": 8, "O_O_bonds": 0}, "structure_from_the_learned_potentials": {"cell_angstrom": [10.5, 10.5, 29.0], "elements": "Si O Si O O Si Si O Si O O O O Si O Si O O O O Si O Si O O Si Si Si O O O O Si O O Si O O O Si O O O Si O Si O O O O O O O Si Si O O O O O O O Si Si Si O Si O O Si O O O Hf O O O Hf Hf O Hf O O O O O O O O O O Hf O O O Hf O O O Hf O O O O O Hf O O O Hf O Hf O Hf Hf O Hf O O O O O Hf Hf O Hf Hf O O O Hf O Hf Hf O O Hf O O O Hf O Hf Hf O O Y Y O Ca O Ca O O Ca Y O O O O Ca Y", "tags": "000011000110111111111010000111101010110101001101010011001110000000001100122111212212122122211111112122112221221221221211122211112212211221222111111111111111111111", "positions_angstrom": [[4.75, 7.036, 8.741], [2.42, 5.132, 5.995], [0.911, 1.338, 6.26], [9.968, 1.146, 5.491], [8.627, 0.915, 12.086], [7.268, 5.605, 9.384], [4.015, 5.354, 6.373], [6.361, 6.863, 8.951], [9.177, 10.267, 5.924], [0.317, 4.838, 10.184], [6.21, 0.802, 12.86], [8.077, 5.046, 8.094], [8.765, 2.93, 15.972], [3.643, 0.709, 10.724], [6.295, 4.609, 10.236], [0.834, 10.404, 10.562], [2.911, 4.312, 10.431], [5.484, 7.997, 12.666], [4.423, 0.78, 9.309], [1.422, 9.107, 9.771], [1.779, 4.867, 9.424], [4.184, 5.686, 7.982], [4.127, 8.164, 11.706], [8.884, 2.545, 8.206], [4.571, 6.675, 5.585], [6.017, 2.934, 6.348], [1.333, 4.062, 6.589], [7.133, 1.417, 11.715], [3.958, 9.819, 11.484], [6.929, 5.479, 12.896], [2.057, 0.941, 10.489], [9.097, 10.41, 7.564], [1.321, 2.965, 13.981], [2.568, 8.235, 5.604], [4.005, 2.076, 11.558], [8.727, 3.839, 7.233], [0.396, 10.176, 12.108], [6.84, 1.22, 10.083], [7.56, 3.459, 6.143], [9.962, 6.121, 10.733], [10.188, 4.301, 6.595], [7.11, 3.025, 12.129], [1.618, 2.688, 5.754], [0.97, 7.788, 8.957], [1.934, 6.466, 9.051], [9.978, 0.739, 12.978], [4.386, 8.223, 7.681], [0.156, 2.225, 13.097], [6.209, 0.022, 7.6], [9.994, 0.568, 9.902], [0.701, 8.116, 7.422], [10.209, 9.089, 5.404], [10.18, 6.516, 12.263], [3.453, 3.578, 11.769], [6.171, 10.5, 5.97], [0.667, 1.459, 7.86], [8.331, 5.962, 10.574], [2.315, 3.765, 12.908], [4.304, 7.492, 10.205], [5.818, 1.536, 5.508], [7.659, 10.104, 5.394], [1.819, 3.884, 8.11], [4.148, 8.184, 6.058], [5.887, 1.155, 8.71], [1.2, 8.951, 6.118], [4.926, 4.071, 5.955], [9.696, 1.158, 8.45], [5.078, 9.391, 5.469], [0.801, 4.253, 14.843], [6.321, 4.417, 11.859], [1.77, 10.483, 6.13], [5.759, 2.565, 7.919], [7.279, 4.399, 20.021], [4.2, 2.454, 23.182], [0.2, 9.458, 21.593], [7.049, 9.202, 17.923], [2.07, 1.839, 14.832], [5.842, 6.77, 18.836], [6.866, 7.704, 22.079], [1.742, 7.913, 19.867], [4.202, 5.953, 23.181], [3.057, 0.705, 23.604], [7.069, 7.775, 20.053], [5.499, 7.703, 23.551], [0.71, 2.034, 17.412], [0.202, 5.956, 21.593], [5.45, 9.457, 21.595], [5.775, 4.418, 15.602], [0.247, 4.204, 23.548], [7.976, 2.454, 21.79], [7.978, 5.955, 21.788], [5.021, 3.67, 17.205], [6.985, 0.571, 19.936], [7.384, 7.772, 14.829], [4.616, 5.146, 18.766], [7.768, 2.471, 19.525], [5.648, 7.083, 16.826], [1.665, 0.638, 19.931], [8.306, 4.205, 23.601], [9.016, 5.718, 19.69], [5.447, 2.456, 21.595], [3.058, 7.705, 23.603], [2.111, 9.302, 17.597], [2.273, 6.668, 17.395], [0.197, 2.453, 21.591], [9.451, 2.453, 23.178], [3.055, 4.205, 23.606], [7.807, 6.169, 18.04], [5.497, 4.204, 23.551], [9.454, 9.454, 23.182], [7.159, 0.549, 15.931], [9.451, 5.953, 23.178], [0.25, 0.706, 23.55], [2.545, 5.139, 18.684], [1.615, 4.205, 22.078], [2.728, 9.456, 21.791], [0.574, 7.749, 18.1], [5.45, 5.954, 21.594], [4.751, 1.907, 16.314], [0.314, 5.689, 18.598], [1.658, 3.866, 19.931], [8.308, 0.706, 23.606], [4.202, 9.455, 23.18], [6.865, 0.705, 22.08], [9.892, 6.841, 16.43], [2.994, 9.552, 19.508], [8.126, 7.748, 16.674], [9.524, 9.213, 17.509], [2.725, 2.456, 21.793], [2.729, 5.954, 21.791], [3.752, 8.001, 16.726], [5.498, 0.706, 23.553], [1.614, 0.704, 22.076], [5.813, 0.407, 17.456], [4.086, 0.476, 18.573], [7.977, 9.455, 21.797], [1.616, 7.705, 22.077], [4.342, 8.104, 18.847], [8.308, 7.702, 23.605], [0.249, 7.706, 23.549], [6.864, 4.205, 22.077], [9.44, 3.636, 19.042], [8.361, 9.472, 19.442], [0.5, 2.211, 19.374], [4.574, 9.776, 16.181], [9.536, 7.725, 19.542], [2.713, 1.189, 16.728], [10.104, 4.405, 16.625], [3.575, 7.078, 15.019], [1.644, 6.289, 13.607], [2.852, 7.474, 12.332], [8.04, 7.358, 12.618], [2.964, 3.7, 17.403], [10.101, 7.35, 9.674], [5.925, 9.719, 14.268], [9.345, 0.868, 16.385], [9.282, 0.998, 19.128], [6.452, 2.454, 18.067], [9.692, 0.127, 14.427], [4.749, 4.386, 12.357], [6.89, 2.525, 14.689], [5.536, 6.322, 14.483]]}, "structure_after_r2SCAN": {"cell_angstrom": [10.5, 10.5, 29.0], "elements": "Si O Si O O Si Si O Si O O O O Si O Si O O O O Si O Si O O Si Si Si O O O O Si O O Si O O O Si O O O Si O Si O O O O O O O Si Si O O O O O O O Si Si Si O Si O O Si O O O Hf O O O Hf Hf O Hf O O O O O O O O O O Hf O O O Hf O O O Hf O O O O O Hf O O O Hf O Hf O Hf Hf O Hf O O O O O Hf Hf O Hf Hf O O O Hf O Hf Hf O O Hf O O O Hf O Hf Hf O O Y Y O Ca O Ca O O Ca Y O O O O Ca Y", "tags": "000011000110111111111010000111101010110101001101010011001110000000001100122111212212122122211111112122112221221221221211122211112212211221222111111111111111111111", "positions_angstrom": [[4.75, 7.036, 8.741], [2.42, 5.132, 5.995], [0.911, 1.338, 6.26], [9.968, 1.146, 5.491], [8.492, 0.69, 12.062], [7.238, 5.578, 9.364], [4.015, 5.354, 6.373], [6.361, 6.863, 8.951], [9.177, 10.267, 5.924], [0.295, 4.859, 10.193], [6.017, 0.614, 12.632], [8.077, 5.046, 8.094], [8.238, 2.703, 15.652], [3.58, 0.686, 10.736], [6.278, 4.545, 10.188], [0.818, 10.398, 10.517], [2.898, 4.298, 10.379], [5.064, 7.784, 12.612], [4.453, 0.764, 9.378], [1.432, 9.136, 9.7], [1.747, 4.874, 9.41], [4.184, 5.686, 7.982], [3.793, 8.074, 11.612], [8.884, 2.545, 8.206], [4.571, 6.675, 5.585], [6.017, 2.934, 6.348], [1.333, 4.062, 6.589], [7.059, 1.28, 11.637], [3.75, 9.762, 11.502], [6.861, 5.367, 12.839], [2.014, 0.966, 10.429], [9.097, 10.41, 7.564], [1.085, 2.888, 13.747], [2.568, 8.235, 5.604], [3.901, 2.047, 11.6], [8.727, 3.839, 7.233], [0.376, 10.103, 12.042], [6.906, 1.184, 9.996], [7.56, 3.459, 6.143], [9.904, 6.131, 10.72], [10.188, 4.301, 6.595], [6.971, 2.879, 12.092], [1.618, 2.688, 5.754], [0.97, 7.788, 8.957], [1.908, 6.453, 9.008], [9.901, 0.639, 12.87], [4.386, 8.223, 7.681], [-0.026, 2.169, 12.786], [6.209, 0.022, 7.6], [9.966, 0.575, 9.903], [0.701, 8.116, 7.422], [10.209, 9.089, 5.404], [10.004, 6.491, 12.264], [3.355, 3.557, 11.732], [6.171, 10.5, 5.97], [0.667, 1.459, 7.86], [8.284, 5.961, 10.538], [2.16, 3.771, 12.804], [4.198, 7.47, 10.149], [5.818, 1.536, 5.508], [7.659, 10.104, 5.394], [1.819, 3.884, 8.11], [4.148, 8.184, 6.058], [5.887, 1.155, 8.71], [1.2, 8.951, 6.118], [4.926, 4.071, 5.955], [9.696, 1.158, 8.45], [5.078, 9.391, 5.469], [0.43, 4.106, 14.597], [6.264, 4.31, 11.802], [1.77, 10.483, 6.13], [5.759, 2.565, 7.919], [6.622, 4.118, 19.624], [3.489, 2.148, 22.777], [-0.511, 9.151, 21.189], [6.498, 8.955, 17.603], [1.843, 1.721, 14.504], [5.263, 6.359, 18.516], [6.155, 7.398, 21.674], [1.105, 7.601, 19.495], [3.492, 5.646, 22.776], [2.346, 0.398, 23.199], [6.425, 7.472, 19.671], [4.788, 7.396, 23.147], [0.18, 1.646, 17.054], [-0.509, 5.65, 21.189], [4.74, 9.15, 21.191], [5.152, 4.136, 15.309], [-0.464, 3.898, 23.144], [7.265, 2.148, 21.386], [7.268, 5.648, 21.384], [4.329, 3.346, 16.842], [6.339, 0.293, 19.518], [6.906, 7.657, 14.608], [3.976, 4.795, 18.404], [7.162, 2.209, 19.152], [5.149, 6.801, 16.535], [1.032, 0.312, 19.554], [7.596, 3.898, 23.197], [8.437, 5.403, 19.326], [4.737, 2.149, 21.19], [2.348, 7.399, 23.198], [1.563, 8.984, 17.251], [1.682, 6.383, 16.991], [-0.514, 2.147, 21.186], [8.741, 2.147, 22.774], [2.345, 3.898, 23.202], [7.242, 5.836, 17.694], [4.787, 3.897, 23.146], [8.744, 9.147, 22.777], [6.618, 0.308, 15.672], [8.74, 5.647, 22.774], [-0.461, 0.399, 23.146], [1.911, 4.857, 18.308], [0.904, 3.898, 21.673], [2.018, 9.149, 21.387], [-0.002, 7.474, 17.712], [4.74, 5.647, 21.189], [4.169, 1.557, 16.01], [-0.28, 5.404, 18.211], [1.005, 3.573, 19.543], [7.598, 0.4, 23.201], [3.491, 9.148, 22.776], [6.154, 0.398, 21.676], [9.322, 6.602, 16.068], [2.414, 9.222, 19.179], [7.559, 7.503, 16.436], [8.978, 8.958, 17.193], [2.015, 2.149, 21.388], [2.018, 5.647, 21.387], [3.241, 7.699, 16.432], [4.788, 0.4, 23.148], [0.904, 0.397, 21.672], [5.261, 0.154, 17.215], [3.496, 0.145, 18.268], [7.266, 9.148, 21.393], [0.906, 7.398, 21.673], [3.741, 7.714, 18.542], [7.597, 7.395, 23.2], [-0.462, 7.399, 23.145], [6.154, 3.898, 21.673], [8.836, 3.344, 18.675], [7.784, 9.194, 19.117], [-0.086, 1.905, 18.975], [4.018, 9.48, 15.896], [8.899, 7.416, 19.139], [2.147, 0.731, 16.324], [9.535, 4.242, 16.22], [3.164, 6.789, 14.72], [1.389, 6.127, 13.466], [2.436, 7.406, 12.048], [7.9, 7.281, 12.602], [2.29, 3.441, 17.03], [10.103, 7.37, 9.693], [5.41, 9.562, 14.021], [8.796, 0.634, 16.157], [8.663, 0.714, 18.752], [5.824, 2.208, 17.726], [9.698, 0.051, 14.34], [4.675, 4.353, 12.303], [6.339, 2.287, 14.5], [5.158, 6.097, 14.223]]}, "run_times": ["melt and quench of 2 cells with the learned potential PET-MAD, 64 runs (162 atoms): 2,284 to 5,014 s each on 4 vCPUs (AMD EPYC, Intel Xeon).", "r²SCAN relaxation, 128 runs (162 atoms): 101 to 951 s each on 16 vCPUs (AMD EPYC, Intel Xeon).", "HSE06 single point, 4 runs (162 atoms): 421 to 576 s each on 16 vCPUs (AMD EPYC)."]}